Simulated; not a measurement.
{"formula": "K2NaScF6", "space_group": "I4/m", "property": "band gap", "method": {"name": "HSE06, without phonons or spin–orbit coupling, but for the values that name the coupling", "program": "dft"}, "notes": ["Coordinates of k are in the reciprocal axes of the conventional cell."], "values": {"band_gap_eV": 9.33, "gap_type": "direct", "valence_top_at": "Γ", "conduction_bottom_at": "Γ", "least_direct_gap_eV": 9.33, "band_gap_with_spin_orbit_eV": 9.32}, "structure": {"cell": {"a": 5.918, "c": 8.524}, "sites": [["K", "4d", 0, 0.5, 0.25], ["Na", "2a", 0, 0, 0], ["Sc", "2b", 0, 0, 0.5], ["F", "4e", 0, 0, 0.2636], ["F", "8h", 0.2197, 0.3081, 0]], "relaxed_in": "r²SCAN", "starting_structure": "a calculated one from the Open Quantum Materials Database"}, "ground_state": {"method": "r²SCAN", "program": "dft", "energy_above_hull_meV_per_atom": 0, "band_gap_eV": 7.91, "magnetic_order": "none"}, "notes_on_the_results": {"notes": ["The valence bands are as high at the zone-boundary point k = (0.5, 0.5, 0), to within 0.01 eV.", "The gap with spin–orbit coupling is HSE06's, less the 0.01 eV that the coupling takes from the gap in r²SCAN on this structure."], "on_the_method": {"known_error": "In our tests on 19 halides to which it gave over 6 eV, HSE06 was 2 eV narrower than the measured gap on average."}}, "run_times": {"this_property": ["HSE06 single point with band energies (10 atoms, 4×4×4 k-mesh, bands at 1 k-point): 8 s on 16 vCPUs (Intel Xeon).", "r²SCAN+SOC single point with band energies (10 atoms, 4×4×4 k-mesh, with a search for the band edges over many further k-points): 6 s on 16 vCPUs (Intel Xeon).", "Together these used 3.7 vCPU-minutes.", "Of these, the runs added for a study of the band edges with spin–orbit coupling (methods run: r²SCAN+SOC) used 96 vCPU-seconds.", "A calculation may also rest on runs that weren't added for it."]}}